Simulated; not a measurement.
{"formula": "SrCaLa2In4", "space_group": "R-3m", "property": "electric field gradients and quadrupole couplings", "method": {"name": "r²SCAN", "program": "dft", "known_error": "In our tests on 74 crystals, 83 quadrupole couplings of various elements lay typically 10% from the measured ones, and within 25% four times in five, though small ones can be far off."}, "notes": ["The gradients are for atoms at rest. Vzz is the tensor's principal value of largest size. A coupling is the size of eQVzz/h, for the isotope's tabulated quadrupole moment Q (Stone, IAEA, INDC(NDS)-0833, 2021). A site's number counts its element's sites in the structure's order.", "Spin–orbit coupling is left out, which can move the gradients at and beside In. In our tests it moved some heavy elements' by next to nothing, and Bi's in Bi₂Se₃ by over half."], "caution": "Some of these results are doubtful; see the notes after them.", "structure": {"cell": {"a": 5.587, "c": 27.484}, "sites": [["Sr", "3a", 0, 0, 0], ["Ca", "3b", 0, 0, 0.5], ["La", "6c", 0, 0, 0.2485], ["In", "6c", 0, 0, 0.1262], ["In", "6c", 0, 0, 0.3769]], "relaxed_in": "r²SCAN", "starting_structure": "a calculated one from the Alexandria database"}, "values": {"sites": {"Sr": {"Vzz_1e21_V_per_m2": -0.29, "asymmetry": 0.0, "isotope": "87Sr", "quadrupole_coupling_size_MHz": 2.11, "highest_NQR_line_MHz": 0.352}, "Ca": {"Vzz_1e21_V_per_m2": 0.09, "asymmetry": 0.0, "isotope": "43Ca", "quadrupole_coupling_size_MHz": 0.09, "highest_NQR_line_MHz": 0.019}, "La": {"Vzz_1e21_V_per_m2": 0.35, "asymmetry": 0.0, "isotope": "139La", "quadrupole_coupling_size_MHz": 1.72, "highest_NQR_line_MHz": 0.369}, "In1": {"Vzz_1e21_V_per_m2": -0.56, "asymmetry": 0.0, "Vzz_axis": "along c (along its bonds to La and Sr)", "isotope": "115In", "quadrupole_coupling_size_MHz": 10.5, "highest_NQR_line_MHz": 1.75}, "In2": {"Vzz_1e21_V_per_m2": 0.71, "asymmetry": 0.0, "Vzz_axis": "along c (along its bonds to Ca and La)", "isotope": "115In", "quadrupole_coupling_size_MHz": 13.3, "highest_NQR_line_MHz": 2.22}}}, "ground_state": {"method": "r²SCAN", "program": "dft", "energy_above_hull_meV_per_atom": 26, "magnetic_order": "none"}, "notes_on_the_results": {"notes": ["By Löwdin's projections, In1's p orbital along the axis of Vzz holds 0.74 electrons, and the two across it 0.75 each on average; In2's p orbital along the axis of Vzz holds 0.74 electrons, and the two across it 0.73 each on average. These counts move charge from anions to cations, so they compare only between sites with like neighbours, and to about 0.03 electron. In our tests an imbalance of under 0.2 electron followed the gradient poorly.", "At Sr, Ca and La, a coarser mesh of k-points may change the gradient by up to a quarter, or by 0.04 × 10²¹ V/m² where it is small."]}, "run_times": {"this_property": ["r²SCAN single point with electric field gradients, 2 runs (8 atoms): 12 s (864 k-points) and 17 s (1,728 k-points) on 16 vCPUs (AMD EPYC).", "r²SCAN single point (8 atoms, 392 k-points): 30 s on 4 vCPUs (AMD EPYC).", "Together these used 9.7 vCPU-minutes."]}}